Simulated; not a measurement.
{"formula": "Fr2RbRuF6", "space_group": "Fm-3m", "property": "refractive index and optical absorption", "method": {"name": "r²SCAN by independent particles, moved to HSE06's gap, without excitons, local fields, phonons or spin–orbit coupling", "program": "dft", "known_error": "We have no test on magnets, and in our tests on 54 other crystals with direct gaps over 1.2 eV, it missed the refractive index measured below the gap by 3% on average."}, "notes": ["Spin–orbit coupling, which is left out, may change the gap and this spectrum.", "The onsets share the error of HSE06's gap. In our one test on a magnet of a 4d or 5d metal HSE06's gap was about 2 eV wider than the measured one, and in 44 magnetic insulators of 3d metals it missed by 0.7 eV on average.", "The remaining notes are on the crystal's structure and ground state.", "Nearly all the compounds of Fr from which the hull is built are copies of like elements' compounds, so a missing competing phase is likelier than usual.", "The magnetic orders were compared without spin–orbit coupling, which is strong on Ru, and can change which is lowest.", "r²SCAN can choose the wrong magnetic order, or give one to a crystal that really has none."], "caution": "Some of these results are doubtful; see the notes after them.", "structure": {"cell": {"a": 9.363}, "sites": [["Fr", "8c", 0.25, 0.25, 0.25], ["Rb", "4a", 0, 0, 0], ["Ru", "4b", 0.5, 0.5, 0.5], ["F", "24e", 0.2856, 0, 0]], "relaxed_in": "r²SCAN", "starting_structure": "a guess, made by putting other elements into another crystal's structure, with its cell estimated from like compounds, by learned potentials and a fit to DFT's volumes"}, "values": {"refractive_index_at_long_wavelengths": 1.58, "electronic_permittivity": 2.49, "refractive_index_at_589_nm": 1.59, "abbe_number": null, "onset_of_direct_absorption_at_1_per_μm_eV": 7.11, "onset_above_band_gap_eV": 4.45, "onset_of_direct_absorption_at_10_per_μm_eV": 7.37, "direct_absorption_at_589_nm_per_μm": 0, "efficiency_of_an_ideal_solar_cell_0.5_μm_thick_by_direct_absorption_percent": 0.0}, "ground_state": {"method": "r²SCAN", "program": "dft", "energy_above_hull_meV_per_atom": 0, "magnetic_order": "ferromagnetic", "kind_of_order_is_decided_in_this_method": false}, "notes_on_the_results": {"notes": ["Every transition is moved up by 1.85 eV, which makes the least direct gap 2.66 eV, as in HSE06. That is also its band gap.", "The transition across r²SCAN's least direct gap, at X, is forbidden or nearly so: its Kane energy 2|p|²/m is under 0.01 eV. No transition at that point up to 3.0 eV higher has a mean Kane energy of 1 eV.", "Direct absorption that is under 1 per μm, but can still matter in a thick piece, begins at the least direct gap of 2.66 eV.", "Some polarisation reaches 1 per μm at 7.00 eV, and at 7.12 eV all of them do, a spread of 0.12 eV.", "Up to 10 eV, the mean ε₂, smoothed by 0.1 eV, has peaks of 1.3 at 7.5 eV, 1.4 at 8.8 eV and 2.3 at 9.4 eV.", "The mean index rises by 0.0081 from 656 to 486 nm, for an Abbe number of 72.8, which doesn't count, since the crystal absorbs at or near those wavelengths.", "Sunlight (AM1.5G) offers 4.4 mA/cm² above the band gap of 2.66 eV, of which a film 500 nm thick on a mirror, with no reflection at its front, absorbs 0.0. With only the radiative loss of a perfect absorber with that gap, a film's efficiency would be 0.0%. That is as uncertain as the absorption near the edge.", "The shift exceeds the gap that it corrects, so the strength of the absorption near the edge is uncertain. Where that absorption is strong, the index is uncertain too, even at long wavelengths. In a magnet one shift for all transitions is crude, and those within an ion's own shell, which colour many such crystals, are missing. Its magnetic order, with its orbitals, has less symmetry than the given structure, and so adds to any difference between polarisations. Domains, or warmth, would average that part out.", "The remaining notes are on the crystal's structure and ground state.", "The magnetic order is undecided, since the lowest states are too close to rank with confidence.", "A distortion to a lower symmetry strains the crystal by up to 0.9% and shifts atoms by up to 0.03 Å, which is averaged out in the structure that is given.", "Without a U, the gap in r²SCAN of a compound with moments on an open d shell can be several times too narrow."]}, "run_times": {"this_property": ["HSE06 single point with band energies (10 atoms, 75 k-points, bands at 4 k-points, spin-polarised): 22 s on 32 vCPUs (Intel Xeon).", "r²SCAN single point with independent-particle optics, 2 runs (10 atoms, 200 k-points, spin-polarised): 35 s (1 k-point for the optics, 20 empty bands) and 10 min (45 empty bands, k·p interpolation between the k-points) on 4 vCPUs.", "Together these used 56 vCPU-minutes."]}}